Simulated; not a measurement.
{"formula": "BeTe", "space_group": "F-43m", "property": "lattice thermal conductivity", "of": {"temperature_K": 600}, "method": {"name": "the phonons' Boltzmann equation with three-phonon, four-phonon and isotope scattering, and wave-like tunnelling between branches, on forces from r²SCAN", "program": "The DFT code, phono3py 4.13 and FourPhonon 1.3, with our own scripts for the force constants", "known_error": "In our test of r²SCAN near 300 K on 44 crystals that are bonded in three dimensions, it lay typically 13% above single crystals' measured values and 50% above polycrystals', and one in ten was off by a factor of 2."}, "notes": ["The conductivity is a mean over directions, for the perfect lattice as it is at 0 K, whether or not that survives to this temperature.", "The force constants were fitted to the forces in 76 randomly displaced supercells, with Born charges found by perturbation theory with r²SCAN.", "The strongest bonds set the cubic forces' share, which says little of a loosely held atom.", "The carriers' medians are weighted by the heat that each mode carries, and that of the free path needn't be the product of the other two. These medians follow whichever modes still carry the heat, so more scattering can raise them.", "Branches are counted from the lowest at each wavevector.", "The phonons' mesh has 9,261 wavevectors, and a listed mode's share of the heat is that of all its equivalent wavevectors together. The modes nearest Γ also stand for the longer waves that the mesh misses, so their shares, and those of the lowest frequencies, depend on the mesh. The four-phonon rates are sampled at random, so the lifetime and share of a mode that is scattered mostly that way can be far off.", "The grains' walls are taken to scatter every phonon.", "Wavevectors q are in the reciprocal axes of the conventional cell.", "The values leave out spin–orbit coupling.", "The remaining notes are on the crystal's structure and ground state.", "The gap in r²SCAN is typically 20 to 30% too narrow, by our tests.", "With spin–orbit coupling a gap in r²SCAN is usually too narrow, so it needn't be nearer the real one than the gap without."], "structure": {"cell": {"a": 5.658}, "sites": [["Be", "4a", 0, 0, 0], ["Te", "4c", 0.25, 0.25, 0.25]], "relaxed_in": "r²SCAN", "starting_structure": "a calculated one from the Materials Project"}, "values": {"conductivity_W_per_m_K": 37, "isotopically_pure_conductivity_W_per_m_K": 49, "conductivity_in_100_nm_grains_W_per_m_K": 19, "lattice_thermal_diffusivity_mm2_per_s": 22, "isochoric_heat_capacity_MJ_per_m3_K": 1.74, "heat_carriers": {"median_free_path_nm": 81, "median_speed_km_per_s": 2.4, "median_lifetime_ps": 31, "percent_of_heat_capacity_that_carries_half_the_heat": 7.7}, "frequency_below_which_heat_is_carried_cm-1": {"50%": 90, "90%": 126}, "percent_of_heat_by_frequency_cm-1": {"0 to 20": 5, "20 to 40": 13, "40 to 60": 8, "60 to 80": 12, "80 to 100": 22, "100 to 120": 24, "120 to 140": 11, "over 140": 4}, "percent_of_heat_by_branch": {"1": 29, "2": 40, "3": 30, "4": 0, "5": 0, "6": 1}, "modes_that_carry_the_most_heat": [{"branch": 3, "at": "q = (2/21, 0, 0)", "equivalent_wavevectors": 6, "frequency_cm-1": 25, "speed_km_per_s": 4.4, "lifetime_ps": 540, "percent_of_heat": 2.9}, {"branch": 3, "at": "q = (1/21, 1/21, 1/21)", "equivalent_wavevectors": 8, "frequency_cm-1": 25, "speed_km_per_s": 5.0, "lifetime_ps": 190, "percent_of_heat": 1.8}, {"branch": 1, "at": "q = (2/21, 2/21, 0)", "equivalent_wavevectors": 12, "frequency_cm-1": 20, "speed_km_per_s": 2.4, "lifetime_ps": 660, "percent_of_heat": 1.8}, {"branch": 2, "at": "q = (1/21, 1/21, 1/21)", "equivalent_wavevectors": 8, "frequency_cm-1": 13, "speed_km_per_s": 2.7, "lifetime_ps": 460, "percent_of_heat": 1.2}, {"branch": 1, "at": "q = (1/21, 1/21, 1/21)", "equivalent_wavevectors": 8, "frequency_cm-1": 13, "speed_km_per_s": 2.7, "lifetime_ps": 460, "percent_of_heat": 1.2}, {"branch": 1, "at": "q = (1/7, 1/21, 1/21)", "equivalent_wavevectors": 24, "frequency_cm-1": 26, "speed_km_per_s": 3.0, "lifetime_ps": 160, "percent_of_heat": 1.2}, {"branch": 1, "at": "q = (1/7, 1/7, 1/21)", "equivalent_wavevectors": 24, "frequency_cm-1": 30, "speed_km_per_s": 2.3, "lifetime_ps": 270, "percent_of_heat": 1.1}, {"branch": 2, "at": "q = (1/7, 1/21, 1/21)", "equivalent_wavevectors": 24, "frequency_cm-1": 28, "speed_km_per_s": 2.9, "lifetime_ps": 130, "percent_of_heat": 0.9}], "heat_capacity_weighted_anharmonic_linewidth_percent_of_frequency": 0.77, "cubic_forces_at_classical_thermal_displacements_percent_of_harmonic": 24, "four_phonon_percent_of_heat_carrying_phonons_scattering": 26, "tunnelling_percent_of_conductivity": 0}, "ground_state": {"method": "r²SCAN", "program": "dft", "energy_above_hull_meV_per_atom": 0, "magnetic_order": "none"}, "notes_on_the_results": {"notes": ["The conductivity would be 52% higher without four-phonon scattering, and 10% lower in the relaxation-time approximation.", "Our own correction for the longest sound waves, which phono3py's mesh samples poorly, gives 4% of the conductivity.", "A separate calculation of its harmonic spectrum, by frozen waves, found no imaginary mode at its own wavevectors."]}, "run_times": {"this_property": ["Drawing of randomly displaced supercells: 1 s on 4 vCPUs (AMD EPYC).", "r²SCAN single point, 74 runs: from 7 s (18 atoms, 18 k-points) to 42 s (30 atoms, 2×2×2 k-mesh) on 4 vCPUs (AMD EPYC), summing to 21 min.", "r²SCAN single point, 6 runs: from 10 s (28 atoms, 18 k-points) to 25 s (30 atoms, 3×3×3 k-mesh) on 16 vCPUs, summing to 1.7 min.", "r²SCAN DFPT permittivity and Born charges with their ground state (2 atoms, 6×6×6 k-mesh, 6×6×6 k-mesh for the field's response in a reduced basis): 14 s on 4 vCPUs (Intel Xeon 6975P-C).", "phono3py and FourPhonon, phonon Boltzmann transport with three-phonon scattering and randomly sampled four-phonon processes, after a fit of force constants to given forces (2 atoms, 9,261 three-phonon q-points): 99 s on 16 vCPUs (AMD EPYC).", "Together these used 2.3 vCPU-hours."]}}